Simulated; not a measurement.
{"fragment": "Rh(acac)3", "formula": "RhC15H21O6", "covered_by": "Si*, 8 in the cell, or 4.5 a nm²", "abbreviations": {"acac": "acetylacetonate, C5H7O2"}, "face": "Rh(211)", "about": "Part of a network of reactions for the thermal atomic layer deposition of Rh on itself. The slab was cut from the crystal at rev-vdW-DF2's lattice (a = 3.811 Å), and is 8.4 Å thick, with its lowest 50% of atoms held. It has (111) terraces three atoms wide, between (100) steps. In rev-vdW-DF2's tests of this slab with Cl, CO and an adatom, a finer k-mesh than the energies' moved an energy of adsorption by up to 0.02 eV (1.3%), a wider cell (where the site was the same) by 0.006 eV (0.4%), and more held layers by 0.03 eV (1.7%), where the percentages are of those energies' mean size. The clean slab has no moment in rev-vdW-DF2, but r²SCAN+rVV10 has a magnetic state that is 2 meV an atom lower, which isn't used.", "method": "Plane-wave PAW DFT in our DFT code. rev-vdW-DF2 made the structures and vibrations, from starts that learned potentials proposed, and r²SCAN+rVV10, optB88-vdW and RPBE are single points on those structures. optB88-vdW is close kin to rev-vdW-DF2, so their agreement shows little. RPBE has no dispersion, so it binds large fragments too weakly, to the slab and to each other. A star marks what is adsorbed. Energies are electronic, with no zero-point energy unless they say so. PET-MAD ran with D3 dispersion. The slab is Rh120, with its lowest 60 atoms held, in a cell of 1.78 nm² by 30 Å, with a dipole correction. Its k-mesh is 2×2 shifted for structures and 2×2 shifted for energies, which are extrapolated from a Gaussian smearing of 0.2 eV. Each energy had a search for lower electronic states. rev-vdW-DF2's also tested for a magnet, and the other methods have spin only where it found one. In a bond or a structure the slab's atoms are marked (s) and the layer's (l), and z is from the slab's highest atom under the layer alone. Atoms count as bonded within 1.22 times the sum of their covalent radii plus 0.1 Å, and hollows of different stacking aren't told apart. Wavenumbers are with the slab held still, so by the reduced mass the stretch of a bond to one of its atoms is too low, by up to about half where that atom is much the lighter. The layer is held still too, so the stretch of a heavy atom's bond to one of its light atoms can be several times too low. The layer serves as the surface. Its atoms stay near their places in the lowest arrangement found in which all touch the slab, and none of the slab's moves by over about 1.8 Å. Each energy is taken against that layer alone. Whatever the equation names is added to the whole layer. Whether such a layer would form, or last at a process's temperature, isn't tested here.", "the_layer_alone_in_rev-vdW-DF2": {"copies_by_their_bonds": {"Si to 5 Rh": 8}, "contacts_of_bonding_length_between_copies": {"Si–Si": 6}}, "known_errors": ["Against 9 binding energies of H, O and small molecules on Ru, Rh and Ir, derived from measurements, the mean absolute error was 0.33 eV (29% of the mean size) in rev-vdW-DF2, 0.49 (43%) in r²SCAN+rVV10, 0.33 (29%) in optB88-vdW and 0.29 (25%) in RPBE. In rev-vdW-DF2, all of them were too strong. RPBE's error is mostly that of NH₃ and two alkanes, which it binds too weakly or not at all. In rev-vdW-DF2, 7 differences between them of over 0.2 eV (0.61 on average) were 25% off, and 100% had the right sign. So rev-vdW-DF2 missed our pass mark (0.2 eV and 25%, with differences under 50% off and 85% right in sign). Trends between faces are barely tested. No measured case had a halogen, a precursor or a large ligand, or was on Mo or a compound.", "In all 26 whole reactions that were checked against tabulated enthalpies (of metal halides, carbonyls and RuO₄), all four methods put the way from the gaseous precursor to the film too far uphill, by a mean 1.6 to 1.9 eV a molecule (47% to 57% of the mean size). Their spread doesn't show this error, and how it's shared among the steps is unknown.", "That check is of clean faces. Among spectators only two values were checked, water's binding among O on Ru and CO's barrier to burning among O on Rh (with 0.44 of a layer, against the measured 0.5), and the mean absolute error was 0.18 eV (20% of the mean size) in rev-vdW-DF2, 0.33 (37%) in r²SCAN+rVV10, 0.18 (21%) in optB88-vdW and 0.27 (30%) in RPBE. These are too few for a pass.", "A lower arrangement may exist. A fragment that is no step's reactant has seldom had such a start.", "Of 161 random states and tops on covered faces, a search twice as long from another seed found one lower by over 0.1 eV for 29 (18%), by 1.12 eV at most, and only a higher one for 25. It found one for 1 of the 2 that had none.", "In 14 random cases with no spin in the narrower cells, VASP's r²SCAN+rVV10 gave the saddles' heights over their two ends within 0.008 eV of this program's on average (1.0% of their mean size), and 0.04 eV at worst."], "search": "The learned potential PET-MAD relaxed 112 starts, and then 96 changes to the lowest. The starts brought the free molecule down onto the layer, so a lower form may lie behind a barrier. Another learned potential relaxed the lowest again, with more starts. DFT relaxed 2 of the proposed structures.", "reaction": "Rh(acac)3(g) → Rh(acac)3*", "its_energy_eV": {"covered": {"rev-vdW-DF2": -2.83, "r²SCAN+rVV10": -3.74, "optB88-vdW": -2.85, "RPBE": 0.94, "range": "4.68 eV, 181% of their mean size (0.91 eV without RPBE)", "signs": "differ, but only by RPBE's"}, "clean": {"rev-vdW-DF2": -2.83, "r²SCAN+rVV10": -3.49, "optB88-vdW": -2.98, "RPBE": 0.02}}, "rise_from_the_clean_face_eV": {"rev-vdW-DF2": -0.01, "r²SCAN+rVV10": -0.25, "optB88-vdW": 0.13, "RPBE": 0.91, "range": "1.16 eV, 357% of their mean size (0.38 eV without RPBE)", "signs": "differ"}, "in_rev-vdW-DF2": {"bonded": "C to 1 Rh (×5); O to 1 Si (×2); O to 1 Rh", "bonded_on_the_clean_face": "C to 1 Rh (×3); O to 1 Rh", "bonds_to_the_slab_Å": {"C6–Rh(s)": [2.1], "O7–Si(l)": [1.72], "C8–Rh(s)": [2.38], "C10–Rh(s)": [2.12], "O15–Si(l)": [1.75], "C34–Rh(s)": [2.25], "O35–Rh(s)": [2.22], "C36–Rh(s)": [2.23]}, "own_bonds_Å": {"C2–C6": 1.51, "Rh1–O7": 2.05, "C6–O7": 1.46, "C6–C8": 1.47, "C8–C10": 1.45, "C10–C11": 1.51, "Rh1–O15": 2.16, "C10–O15": 1.46, "C16–C20": 1.51, "Rh1–O21": 2.0, "C20–O21": 1.28, "C20–C22": 1.41, "C22–C24": 1.4, "C24–C25": 1.51, "Rh1–O29": 2.0, "C24–O29": 1.29, "C30–C34": 1.51, "Rh1–O35": 2.07, "C34–O35": 1.36, "C34–C36": 1.45, "C36–C38": 1.43, "C38–C39": 1.5, "Rh1–O43": 2.0, "C38–O43": 1.28}, "bader_charge_e": -1.41, "bader_charges_e": {"Rh1": 1.34, "C2": 0.02, "C6": 0.33, "O7": -1.24, "C8": -0.11, "C10": 0.33, "C11": 0.04, "O15": -1.22, "C16": 0.02, "C20": 0.75, "O21": -1.03, "C22": -0.05, "C24": 0.72, "C25": 0.02, "O29": -1.05, "C30": 0.02, "C34": 0.51, "O35": -0.99, "C36": -0.11, "C38": 0.75, "C39": 0.02, "O43": -1.03}, "work_function_eV": {"the_layer_alone": 5.2, "with_it": 3.71}, "structure_Å": "Rh1 0.00 0.00 3.16; C2 2.61 2.57 2.26; H3 2.06 3.47 1.95; H4 3.70 2.77 2.14; H5 2.42 2.38 3.33; C6 2.18 1.37 1.44; O7 0.75 1.19 1.67; C8 2.98 0.15 1.56; H9 3.99 0.33 1.97; C10 2.53 -1.22 1.75; C11 3.33 -2.14 2.62; H12 3.07 -1.97 3.68; H13 4.41 -1.96 2.49; H14 3.13 -3.19 2.37; O15 1.10 -1.44 1.98; C16 -0.95 -2.56 6.43; H17 -1.06 -3.50 5.86; H18 -1.97 -2.18 6.62; H19 -0.45 -2.76 7.38; C20 -0.19 -1.57 5.59; O21 -0.79 -1.24 4.50; C22 1.06 -1.10 6.02; H23 1.41 -1.47 6.98; C24 1.91 -0.22 5.34; C25 3.22 0.20 5.95; H26 3.22 1.29 6.11; H27 3.40 -0.30 6.91; H28 4.04 -0.03 5.26; O29 1.70 0.30 4.18; C30 -4.14 0.11 2.32; H31 -4.90 0.88 2.10; H32 -4.33 -0.78 1.70; H33 -4.22 -0.19 3.38; C34 -2.75 0.64 2.10; O35 -1.81 -0.34 2.21; C36 -2.48 2.02 2.44; H37 -3.36 2.68 2.41; C38 -1.49 2.46 3.37; C39 -1.43 3.91 3.76; H40 -2.28 4.47 3.36; H41 -0.51 4.34 3.35; H42 -1.38 4.00 4.85; O43 -0.66 1.70 3.99; Rh(s) 2.44 1.49 -0.64; Si(l) -0.12 1.09 0.18; Rh(s) 2.88 -1.27 -0.34; Si(l) 0.50 -1.77 0.37; Rh(s) -2.31 1.82 0.23; Rh(s) -1.62 -0.82 0.05"}, "run_times": ["a search for a fragment's layers with the learned potential PET-MAD (162 atoms): 6,352 s on 16 vCPUs (Intel Xeon).", "anneals by molecular dynamics, and relaxations with a learned potential, and not DFT (128 atoms): 90 s on one shared H100.", "relaxations with a learned potential, and not DFT, 2 runs (128 to 171 atoms): 1 to 68 s each on one shared H100.", "rev-vdW-DF2 relaxation of a slab in our DFT code, 6 runs (128 to 171 atoms): 144 to 2,367 s each on 16 vCPUs (AMD EPYC, Intel Xeon).", "rev-vdW-DF2 single point on a slab in our DFT code, with a search for lower electronic states, 4 runs (128 to 171 atoms): 99 to 1,114 s each on 16 vCPUs (AMD EPYC, Intel Xeon).", "a search for a fragment's poses with the learned potential PET-MAD (171 atoms): 4,000 s on 16 vCPUs (AMD EPYC).", "r²SCAN+rVV10 single point on a slab in our DFT code, with a search for lower electronic states, 2 runs (128 to 171 atoms): 310 to 981 s each on 16 vCPUs (AMD EPYC, Intel Xeon).", "optB88-vdW single point on a slab in our DFT code, with a search for lower electronic states, 2 runs (128 to 171 atoms): 140 to 175 s each on 16 vCPUs (AMD EPYC, Intel Xeon).", "RPBE single point on a slab in our DFT code, with a search for lower electronic states, 2 runs (128 to 171 atoms): 133 to 219 s each on 16 vCPUs (Intel Xeon).", "rev-vdW-DF2 force constants of an adsorbate by finite differences in our DFT code, 8 runs (171 atoms): 2,093 to 3,262 s each on 16 vCPUs (AMD EPYC, Intel Xeon)."]}